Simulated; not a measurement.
{"formula": "MoCr2Si6", "space_group": "C222", "property": "Raman spectrum", "method": {"name": "harmonic modes at Γ, from force constants, Born charges and Raman tensors by perturbation theory in r²SCAN, with Placzek's formula for a powder's areas at 532 nm and 300 K, off resonance", "program": "The DFT code, with our own scripts for the modes, their symmetries and their areas", "known_error": "In our tests on 40 insulators, half of 110 measured Raman lines were met within 1.4%, and nine in ten within 7%."}, "notes": ["Strongest means of largest area. Widths aren't calculated, and a narrow line may stand taller.", "Only a few kinds of bond are examined in naming a mode's motion, so it may also stretch others.", "Stability away from Γ wasn't calculated.", "The remaining notes are on the crystal's structure and ground state.", "r²SCAN puts the magnetic metals Cr, Fe and Co too low in energy beside many of their compounds, so one that has been made can seem unstable, most of all where that element is among its competing phases.", "In an intermetallic compound, boride, carbide or silicide of a transition metal, the gap in r²SCAN can be too wide as well as too narrow."], "caution": "Some of these results are doubtful; see the notes after them.", "structure": {"cell": {"a": 4.468, "b": 7.693, "c": 6.399}, "sites": [["Mo", "2a", 0, 0, 0], ["Cr", "4k", 0.25, 0.25, 0.6649], ["Si", "4g", 0, 0.3335, 0], ["Si", "8l", 0.2442, 0.4154, 0.3392]], "relaxed_in": "r²SCAN", "starting_structure": "a calculated one from the Alexandria database"}, "values": {"lines_allowed_by_symmetry": 24, "strongest_line_cm-1": null, "strongest_line_percent_of_area": null, "strongest_line_efficiency_1e-9_per_cm_per_sr": null, "total_efficiency_1e-9_per_cm_per_sr": null, "lines": [{"frequency_cm-1": 197, "symmetry": "B2", "area_percent_of_strongest": null, "kinetic_energy_and_motion": "Si 76%, Mo 20%"}, {"frequency_cm-1": 214, "symmetry": "B3", "area_percent_of_strongest": null, "kinetic_energy_and_motion": "Si 74%, Mo 25%"}, {"frequency_cm-1": 239, "symmetry": "B2", "area_percent_of_strongest": null, "kinetic_energy_and_motion": "Si 77%"}, {"frequency_cm-1": 260, "symmetry": "B2", "area_percent_of_strongest": null, "kinetic_energy_and_motion": "Si 61%, Cr 37%"}, {"frequency_cm-1": 261, "symmetry": "B3", "area_percent_of_strongest": null, "kinetic_energy_and_motion": "Si 61%, Cr 33%"}, {"frequency_cm-1": 265, "symmetry": "B3", "area_percent_of_strongest": null, "kinetic_energy_and_motion": "Si 73%, Cr 21%; stretches Cr–Si"}, {"frequency_cm-1": 273, "symmetry": "B1", "area_percent_of_strongest": null, "kinetic_energy_and_motion": "Si 57%, Mo 43%"}, {"frequency_cm-1": 290, "symmetry": "B3", "area_percent_of_strongest": null, "kinetic_energy_and_motion": "Cr 84%; stretches Cr–Si"}, {"frequency_cm-1": 302, "symmetry": "B2", "area_percent_of_strongest": null, "kinetic_energy_and_motion": "Cr 81%, Si 19%; stretches Cr–Si"}, {"frequency_cm-1": 312, "symmetry": "B1", "area_percent_of_strongest": null, "kinetic_energy_and_motion": "Cr 51%, Si 38%"}, {"frequency_cm-1": 314, "symmetry": "B3", "area_percent_of_strongest": null, "kinetic_energy_and_motion": "Si 74%, Cr 16%"}, {"frequency_cm-1": 331, "symmetry": "B2", "area_percent_of_strongest": null, "kinetic_energy_and_motion": "Si 50%, Mo 36%"}, {"frequency_cm-1": 336, "symmetry": "A", "area_percent_of_strongest": null, "kinetic_energy_and_motion": "Cr 71%, Si 29%"}, {"frequency_cm-1": 350, "symmetry": "B1", "area_percent_of_strongest": null, "kinetic_energy_and_motion": "Si 81%; stretches Si–Si and Cr–Si"}, {"frequency_cm-1": 352, "symmetry": "B3", "area_percent_of_strongest": null, "kinetic_energy_and_motion": "Si 63%, Mo 21%, Cr 15%; stretches Cr–Si"}, {"frequency_cm-1": 369, "symmetry": "A", "area_percent_of_strongest": null, "kinetic_energy_and_motion": "Si 76%, Cr 24%; stretches Si–Si and Cr–Si"}, {"frequency_cm-1": 376, "symmetry": "B2", "area_percent_of_strongest": null, "kinetic_energy_and_motion": "Si 70%, Cr 26%; stretches Cr–Si"}, {"frequency_cm-1": 382, "symmetry": "B1", "area_percent_of_strongest": null, "kinetic_energy_and_motion": "Si 88%; stretches Cr–Si and Si–Si"}, {"frequency_cm-1": 408, "symmetry": "A", "area_percent_of_strongest": null, "kinetic_energy_and_motion": "Si 98%; stretches Cr–Si and Si–Si"}, {"frequency_cm-1": 418, "symmetry": "B1", "area_percent_of_strongest": null, "kinetic_energy_and_motion": "Si 95%; stretches Si–Si and Cr–Si"}, {"frequency_cm-1": 426, "symmetry": "B3", "area_percent_of_strongest": null, "kinetic_energy_and_motion": "Si 95%; stretches Si–Si"}, {"frequency_cm-1": 428, "symmetry": "A", "area_percent_of_strongest": null, "kinetic_energy_and_motion": "Si 100%; stretches Si–Si"}, {"frequency_cm-1": 453, "symmetry": "B1", "area_percent_of_strongest": null, "kinetic_energy_and_motion": "Si 95%; stretches Si–Si"}, {"frequency_cm-1": 481, "symmetry": "A", "area_percent_of_strongest": null, "kinetic_energy_and_motion": "Si 97%; stretches Si–Si"}], "optical_modes_by_where_symmetry_allows_them": {"Raman": "5A", "Raman and infrared": "6B1 + 6B2 + 7B3"}, "mean_electronic_permittivity": 27.02}, "ground_state": {"method": "r²SCAN", "program": "dft", "energy_above_hull_meV_per_atom": 48, "magnetic_order": "none"}, "notes_on_the_results": {"notes": ["In r²SCAN the least direct gap is only 0.66 eV, under our limit of 0.7 eV, below which a response of third order depends strongly on the gap, and may not be converged. So the lines' areas are unsettled, and nothing that rests on them counts as a value.", "By the unsettled areas, the line of largest area, at 239 cm⁻¹ and of symmetry B2, has an efficiency of 2987 × 10⁻⁹ per cm and steradian, and 18% of the area of all the transverse lines. Together, they have 16214 × 10⁻⁹ per cm and steradian.", "The line at 290 cm⁻¹ is 74% as strong as the strongest, so the calculation's error could make them change places.", "In the vibration at 239 cm⁻¹, with the largest move of an atom taken as 0.1 Å, the first-order changes of length include −0.08 to +0.08 Å for Si–Si (2.44 to 2.63 Å long, and changing most at 2.51), −0.06 to +0.06 Å for Cr–Si (2.44 to 2.59 Å long, and changing most at 2.55) and −0.03 to +0.03 Å for Mo–Si (2.54 to 2.57 Å long, and changing most at 2.54).", "For the three strongest lines by the unsettled areas, the sites with at least 15% of the kinetic energy are: Si2 (76%) in the B2 line at 239 cm⁻¹; Cr (84%) in the B3 line at 290 cm⁻¹; Si1 (36%), Cr (33%) and Si2 (24%) in the B3 line at 261 cm⁻¹. An element's sites are numbered in the structure's order.", "With a least direct gap of only 0.66 eV in r²SCAN, the Raman strengths are rough, and in our test a gap of 1.2 eV gave ZnO the wrong strongest line. They grow fast as a gap narrows, so any error in the gap shows in them, and a laser of 2.33 eV that is near the real gap, or above it, gives other strengths, by resonance.", "Polar modes are given at their transverse frequencies, with only the Raman area that is scattered within about 15 cm⁻¹ of those. Their longitudinal and oblique waves scatter at other frequencies, up to 498 cm⁻¹, and are left out of the lines, the total and the shares."]}, "run_times": {"this_property": ["r²SCAN DFPT Γ-point phonons, permittivity and Born charges with their ground state (9 atoms, 360 k-points, further k-points of its own for the field's response): 86 s on 16 vCPUs (Intel Xeon).", "r²SCAN DFPT Raman tensors and χ⁽²⁾ with their ground state (9 atoms, 100 k-points, 384-point k-mesh for the density and further k-points of its own for the field's response): 2.2 min on 16 vCPUs (AMD EPYC).", "Together these used 58 vCPU-minutes."]}}